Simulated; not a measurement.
{"formula": "Ba6Bi2PS", "space_group": "P2_1/c", "property": "Bader charges", "method": {"name": "r²SCAN+rVV10, with Bader's analysis of the density", "program": "our DFT code", "known_error": "In our tests on over 100 crystals, our DFT code's and VASP's mean charges of an element differed by 0.01 e in the median, and by about 0.3 e at most, in perchlorates, where our DFT code's match a calculation with all the electrons."}, "notes": ["Sites are numbered by element in the order of the structure's list, and are given only where an element's atoms differ by 0.05 e or more.", "A Bader charge is not an oxidation state: in a salt it's usually smaller, and in an alloy it also counts how the atoms share the space.", "Our own script averages the atoms' charges, and gives any maximum of the density on a bond between two like atoms of a non-metal or metalloid to those atoms.", "Electrons between the atoms, as in an electride, count as an atom's unless the density has a maximum there.", "The values leave out spin–orbit coupling."], "caution": "The crystal's structure or ground state is in some doubt; see the notes after the results.", "structure": {"cell": {"a": 7.89, "b": 9.077, "c": 14.119, "beta": 123.77}, "sites": [["Ba", "4e", 0.1304, 0.0417, 0.2497], ["Ba", "4e", 0.2351, 0.6941, 0.0585], ["Ba", "4e", 0.3829, 0.1884, 0.0606], ["Bi", "4e", 0.2939, 0.0952, 0.7481], ["P", "2a", 0, 0, 0], ["S", "2d", 0.5, 0, 0.5]], "relaxed_in": "r²SCAN+rVV10", "starting_structure": "a calculated one from the Alexandria database"}, "values": {"mean_charges_e": {"Ba": 1.22, "Bi": -1.94, "P": -1.94, "S": -1.53}, "charges_of_unlike_sites_e": {"Ba1": 1.2, "Ba2": 1.25, "Ba3": 1.23}, "mean_basin_volumes_Å3": {"Ba": 34.3, "Bi": 67.4, "P": 42.2, "S": 37.1}}, "ground_state": {"method": "r²SCAN+rVV10", "program": "our DFT code", "energy_above_hull_meV_per_atom": 61, "magnetic_order": "ferromagnetic", "kind_of_order_is_decided_in_this_method": false}, "notes_on_the_results": {"notes": ["The remaining notes are on the crystal's structure and ground state.", "DFT often gives a metal weak moments that the real one lacks, so this one's may not be real."]}, "run_times": {"this_property": ["Our DFT code, r²SCAN+rVV10 single point with Bader charges (20 atoms, 120 k-points, spin-polarised): 2.0 min on 16 vCPUs (AMD EPYC)."]}}